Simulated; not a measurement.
{"formula": "MgCrP2O7", "space_group": "C2", "property": "relaxed structure and formation energy", "method": {"name": "r²SCAN+U (U = 1 eV on Cr)", "program": "dft", "known_error": "On oxides and halides with a U in our tests, it missed measured formation enthalpies by 0.03 eV per atom and volumes by 1% on average. Its competing phases and elements may have used one too. Put on one zero, their energies agreed within 0.13 meV per atom in nine of ten, but about one magnetic run in fifty ended in another state."}, "notes": ["A learned potential took the relaxation's first steps, and DFT finished it. No distortion of lower symmetry was looked for, except any that an order of spins or orbitals brings, so the crystal may be unstable against one.", "The hull is built from a list of measured and predicted phases of these elements, in the same method. Most of those were relaxed by a learned potential and then loosely by DFT, which in a few left the potential's cell as it was.", "The energies of the metals with a U, and of O₂, F₂ and Cl₂, each have a shift that is fitted to measured formation enthalpies.", "A label such as O1 counts that element's sites, in the structure's order.", "The formation energy is relative to hcp Mg, Cr's fitted energy, black P (measured enthalpies usually start from red P or else from white P, which lies higher) and O₂'s fitted energy.", "The relaxed crystal is itself among the listed phases, one from the Materials Project.", "Its gap is called direct or indirect in the zone of the magnetic cell, which is twice as large as the crystal's primitive cell and folds its bands.", "In our tests on oxides, the gap in r²SCAN with a U missed measured ones by 0.5 eV on average, and was about as often too wide as too narrow.", "r²SCAN+U can choose the wrong magnetic order, or give one to a crystal that really has none."], "caution": "Some of these results are doubtful; see the notes after them.", "values": {"formation_energy_eV_per_atom": -2.597, "energy_above_hull_meV_per_atom": 25, "band_gap_eV": 2.22, "gap_is_direct": false, "least_direct_gap_eV": 2.27, "density_g_per_cm3": 3.43, "volume_Å3_per_atom": 11.0, "magnetic_order": "antiferromagnetic", "kind_of_order_is_decided_in_this_method": false, "net_moment_μB_per_formula_unit": 0.0, "dimensions_of_bonding": 3, "is_polar": true, "nearest_neighbours_Å": {"P–O": 1.5, "Mg–O": 1.99, "Cr–O": 2.08}, "neighbours": {"Mg": "6 O (2 at 1.99, 2 at 2.05 and 2 at 2.22 Å) [MgO₆ octahedron, uneven bonds, angles 82 to 107°]", "Cr": "6 O (4 at 2.08 and 2 at 2.62 Å) [2 more O at 3.08 Å]", "P": "4 O (1 at 1.50, 2 at 1.53 and 1 at 1.59 Å)", "O1": "2 P at 1.59 Å (150° apart)", "O2 and O4": "1 P at 1.53 Å, 1 Mg at 2.05 to 2.22 Å and 1 Cr at 2.08 Å", "O3": "1 P at 1.50 Å, 1 Mg at 1.99 Å and 1 Cr at 2.62 Å"}, "shortest_distances_of_other_pairs_Å": {"Mg–Cr": 3.15}, "lowest_mixture_of_other_formulas": [{"formula": "Mg3Cr4(PO4)6", "space_group": "P-1", "share_of_atoms": 0.673, "formation_energy_eV_per_atom": -2.644, "structure_is_from": "OQMD"}, {"formula": "Mg2P2O7", "space_group": "P2_1/c", "share_of_atoms": 0.2, "formation_energy_eV_per_atom": -2.866, "structure_is_from": "the Materials Project"}, {"formula": "CrPO4", "space_group": "Imma", "share_of_atoms": 0.109, "formation_energy_eV_per_atom": -2.47, "structure_is_from": "the Materials Project"}, {"formula": "P", "share_of_atoms": 0.018}], "energy_above_that_mixture_meV_per_atom": 25}, "structure": {"cell": {"a": 6.637, "b": 8.337, "c": 4.529, "beta": 105.02}, "sites": [["Mg", "2a", 0, 0, 0], ["Cr", "2a", 0, 0.3773, 0], ["P", "4c", 0.208, 0.677, 0.4098], ["O", "2b", 0, 0.6277, 0.5], ["O", "4c", 0.1268, 0.1865, 0.284], ["O", "4c", 0.1859, 0.8339, 0.2429], ["O", "4c", 0.2372, 0.5343, 0.2115]], "relaxed_in": "r²SCAN+U (U = 1 eV on Cr)", "before_relaxation": {"source": "a calculated one from the Materials Project", "space_group": "C2", "cell": {"a": 6.716, "b": 8.433, "c": 4.583, "beta": 104.88}, "sites": [["Mg", "2a", 0, 0, 0], ["Cr", "2a", 0, 0.3775, 0], ["P", "4c", 0.2077, 0.6772, 0.41], ["O", "2b", 0, 0.6276, 0.5], ["O", "4c", 0.128, 0.1859, 0.2854], ["O", "4c", 0.1854, 0.8336, 0.2436], ["O", "4c", 0.2375, 0.5351, 0.2127]]}}, "notes_on_the_results": {"notes": ["Through its 6 O, Mg shares edges with 3 Cr, and corners with 6 P. Through its 6 O, Cr shares edges with 3 Mg, and corners with 6 P. Through its 4 O, P shares corners with 3 Mg, 3 Cr and 1 P (P–O–P 150°).", "Another structure of this formula, one from the Materials Project in space group P-1, lies 14 meV per atom below the crystal. That structure has a formation energy of −2.611 eV per atom and 11.0 Å³ per atom, and is listed with 22 atoms in its primitive cell. On its own mesh of k-points, that structure's gap is 2.5 eV in r²SCAN+U (a full calculation may find another magnetic order, and a gap that differs by about 1 eV).", "The magnetic order is undecided, since the lowest states are too close to rank with confidence.", "Occupations of the d shells' natural orbitals, out of 1 for each spin, with U = 1 eV on Cr: Cr, majority 0.99 × 3, 0.97, 0.19 and minority 0.14, 0.06, 0.05, 0.04, 0.03.", "The electrons with a U may settle in several states, and this is the lowest that a search found in this cell."]}, "run_times": {"relaxation_and_ground_state": ["r²SCAN+U single point, 11 runs (spin-polarised): from 12 s (11 atoms, 80 k-points) to 22 s (22 atoms, 40 k-points, light settings) on 4 vCPUs (AMD EPYC), summing to 3.0 min.", "r²SCAN+U single point, 5 runs (spin-polarised): from 9 s (22 atoms, 48 k-points, light settings) to 19 s (22 atoms, 192 k-points) on 16 vCPUs (AMD EPYC), summing to 69 s.", "r²SCAN+U search for the lowest filling of the orbitals, 2 runs (spin-polarised, light settings): 8 s (11 atoms, 24 k-points) and 15 s (22 atoms, 12 k-points) on 4 vCPUs (AMD EPYC).", "r²SCAN+U relaxation (11 atoms, 80 k-points, spin-polarised, 7 steps): 11 s on 16 vCPUs (AMD EPYC).", "r²SCAN+U single point with band energies, 3 runs (22 atoms, 192 k-points, spin-polarised): from 22 s (bands at 25 k-points) to 41 s (bands at 106 k-points) on 16 vCPUs (AMD EPYC), summing to 95 s.", "Together these used 60 vCPU-minutes."]}}